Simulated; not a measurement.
{"formula": "Eu(SCN)2", "space_group": "C2/c", "property": "infrared spectrum", "method": {"name": "r²SCAN, from the harmonic vibrations at Γ and the Born charges, with those charges from Berry phases, and with the electronic permittivity in HSE06", "program": "dft", "known_error": "In our tests of r²SCAN on 200 measured infrared and Raman lines of 41 crystals, half of the frequencies were within 1.6% and nine in ten within 7%, soft ones worst, but no intensity was compared with a measurement; none of those tests was on a magnet."}, "notes": ["In our tests HSE06's electronic permittivity was 5% below the measured one in MnO, but 20 and 51% above it in two compounds of Eu.", "By symmetry, the optical modes are 10Ag + 11Bg, seen in Raman spectra alone; and 9Au + 9Bu, seen in infrared spectra alone.", "Only a few kinds of bond are examined in naming a mode's motion, so it may also stretch others.", "The lines are at their harmonic, transverse frequencies. Stability away from Γ wasn't calculated. Intensities are areas, averaged over directions and for a mole of the formula as it's written. A relative one has the largest as 100, and is null where symmetry forbids the line. Brackets give the direction of the field that is absorbed. Only the main shares of the kinetic energy are given.", "The remaining notes are on the crystal's structure and ground state.", "r²SCAN can make the volume of a compound of divalent Eu 5% too small.", "r²SCAN puts europium's filled 4f states too high, so the real gap may be much wider than r²SCAN's.", "r²SCAN can choose the wrong magnetic order, or give one to a crystal that really has none."], "structure": {"cell": {"a": 9.819, "b": 6.549, "c": 8.029, "beta": 90.67}, "sites": [["Eu", "4e", 0, 0.0933, 0.25], ["C", "8f", 0.1178, 0.361, 0.8963], ["N", "8f", 0.0579, 0.2183, 0.9477], ["S", "8f", 0.2021, 0.4467, 0.3228]], "relaxed_in": "r²SCAN", "starting_structure": "a measured one from the Crystallography Open Database"}, "values": {"infrared_active_lines": 18, "strongest_line_cm-1": 2074, "its_intensity_km_per_mol": 1486, "total_intensity_km_per_mol": 2892, "highest_polar_longitudinal_frequency_cm-1": 2107, "lines": [{"frequency_cm-1": 43, "symmetry": "Bg", "relative_intensity": null, "raman_active": true, "kinetic_energy": "Eu 86%"}, {"frequency_cm-1": 55, "symmetry": "Bu (⊥ b)", "relative_intensity": 0, "raman_active": false, "kinetic_energy": "S 70%, Eu 25%"}, {"frequency_cm-1": 64, "symmetry": "Ag", "relative_intensity": null, "raman_active": true, "kinetic_energy": "Eu 62%, S 29%"}, {"frequency_cm-1": 80, "symmetry": "Ag", "relative_intensity": null, "raman_active": true, "kinetic_energy": "S 72%, Eu 25%"}, {"frequency_cm-1": 81, "symmetry": "Bg", "relative_intensity": null, "raman_active": true, "kinetic_energy": "S 79%"}, {"frequency_cm-1": 88, "symmetry": "Au (∥ b)", "relative_intensity": 0, "raman_active": false, "kinetic_energy": "S 91%", "motion": "shifts SCN groups"}, {"frequency_cm-1": 109, "symmetry": "Bg", "relative_intensity": null, "raman_active": true, "kinetic_energy": "Eu 61%, S 29%"}, {"frequency_cm-1": 114, "symmetry": "Bu (⊥ b)", "relative_intensity": 7, "raman_active": false, "kinetic_energy": "Eu 38%, N 26%, S 20%"}, {"frequency_cm-1": 118, "symmetry": "Bg", "relative_intensity": null, "raman_active": true, "kinetic_energy": "N 46%, Eu 22%, C 16%"}, {"frequency_cm-1": 132, "symmetry": "Au (∥ b)", "relative_intensity": 0, "raman_active": false, "kinetic_energy": "S 46%, N 32%, C 22%", "motion": "shifts SCN groups"}, {"frequency_cm-1": 143, "symmetry": "Bu (⊥ b)", "relative_intensity": 2, "raman_active": false, "kinetic_energy": "S 51%, N 21%, C 18%", "motion": "shifts SCN groups"}, {"frequency_cm-1": 145, "symmetry": "Au (∥ b)", "relative_intensity": 8, "raman_active": false, "kinetic_energy": "Eu 38%, S 34%, N 15%", "motion": "shifts SCN groups"}, {"frequency_cm-1": 151, "symmetry": "Ag", "relative_intensity": null, "raman_active": true, "kinetic_energy": "S 48%, N 30%, C 17%", "motion": "shifts SCN groups"}, {"frequency_cm-1": 158, "symmetry": "Bg", "relative_intensity": null, "raman_active": true, "kinetic_energy": "S 68%, N 17%", "motion": "turns SCN groups"}, {"frequency_cm-1": 159, "symmetry": "Ag", "relative_intensity": null, "raman_active": true, "kinetic_energy": "N 71%, S 17%", "motion": "turns SCN groups"}, {"frequency_cm-1": 171, "symmetry": "Ag", "relative_intensity": null, "raman_active": true, "kinetic_energy": "S 77%", "motion": "shifts SCN groups"}, {"frequency_cm-1": 178, "symmetry": "Bg", "relative_intensity": null, "raman_active": true, "kinetic_energy": "S 42%, N 30%, C 22%", "motion": "shifts SCN groups"}, {"frequency_cm-1": 193, "symmetry": "Bu (⊥ b)", "relative_intensity": 1, "raman_active": false, "kinetic_energy": "S 52%, N 40%", "motion": "turns SCN groups"}, {"frequency_cm-1": 199, "symmetry": "Bg", "relative_intensity": null, "raman_active": true, "kinetic_energy": "N 70%, C 27%", "motion": "stretches Eu–N"}, {"frequency_cm-1": 200, "symmetry": "Bu (⊥ b)", "relative_intensity": 5, "raman_active": false, "kinetic_energy": "N 65%, C 20%", "motion": "turns SCN groups"}, {"frequency_cm-1": 204, "symmetry": "Au (∥ b)", "relative_intensity": 0, "raman_active": false, "kinetic_energy": "S 49%, N 48%", "motion": "turns SCN groups"}, {"frequency_cm-1": 221, "symmetry": "Ag", "relative_intensity": null, "raman_active": true, "kinetic_energy": "N 69%, C 23%", "motion": "turns SCN groups"}, {"frequency_cm-1": 242, "symmetry": "Au (∥ b)", "relative_intensity": 2, "raman_active": false, "kinetic_energy": "N 70%, C 26%", "motion": "turns SCN groups"}, {"frequency_cm-1": 478, "symmetry": "Bu (⊥ b)", "relative_intensity": 1, "raman_active": false, "kinetic_energy": "C 71%, N 23%", "motion": "bends SCN groups"}, {"frequency_cm-1": 480, "symmetry": "Bg", "relative_intensity": null, "raman_active": true, "kinetic_energy": "C 71%, N 25%", "motion": "bends SCN groups"}, {"frequency_cm-1": 486, "symmetry": "Au (∥ b)", "relative_intensity": 0, "raman_active": false, "kinetic_energy": "C 74%, N 19%", "motion": "bends SCN groups"}, {"frequency_cm-1": 486, "symmetry": "Bu (⊥ b)", "relative_intensity": 2, "raman_active": false, "kinetic_energy": "C 70%, N 25%", "motion": "bends SCN groups"}, {"frequency_cm-1": 490, "symmetry": "Au (∥ b)", "relative_intensity": 0, "raman_active": false, "kinetic_energy": "C 69%, N 28%", "motion": "bends SCN groups"}, {"frequency_cm-1": 491, "symmetry": "Ag", "relative_intensity": null, "raman_active": true, "kinetic_energy": "C 72%, N 24%", "motion": "bends SCN groups"}, {"frequency_cm-1": 496, "symmetry": "Bg", "relative_intensity": null, "raman_active": true, "kinetic_energy": "C 72%, N 22%", "motion": "bends SCN groups"}, {"frequency_cm-1": 499, "symmetry": "Ag", "relative_intensity": null, "raman_active": true, "kinetic_energy": "C 73%, N 19%", "motion": "bends SCN groups"}, {"frequency_cm-1": 805, "symmetry": "Au (∥ b)", "relative_intensity": 1, "raman_active": false, "kinetic_energy": "S 42%, N 39%, C 19%", "motion": "stretches C–S"}, {"frequency_cm-1": 807, "symmetry": "Bu (⊥ b)", "relative_intensity": 0, "raman_active": false, "kinetic_energy": "S 42%, N 39%, C 19%", "motion": "stretches C–S"}, {"frequency_cm-1": 810, "symmetry": "Ag", "relative_intensity": null, "raman_active": true, "kinetic_energy": "S 41%, N 39%, C 19%", "motion": "stretches C–S"}, {"frequency_cm-1": 811, "symmetry": "Bg", "relative_intensity": null, "raman_active": true, "kinetic_energy": "S 41%, N 39%, C 19%", "motion": "stretches C–S"}, {"frequency_cm-1": 2062, "symmetry": "Ag", "relative_intensity": null, "raman_active": true, "kinetic_energy": "C 61%, N 38%", "motion": "stretches C–N"}, {"frequency_cm-1": 2067, "symmetry": "Bg", "relative_intensity": null, "raman_active": true, "kinetic_energy": "C 62%, N 38%", "motion": "stretches C–N"}, {"frequency_cm-1": 2070, "symmetry": "Bu (⊥ b)", "relative_intensity": 62, "raman_active": false, "kinetic_energy": "C 62%, N 38%", "motion": "stretches C–N"}, {"frequency_cm-1": 2074, "symmetry": "Au (∥ b)", "relative_intensity": 100, "raman_active": false, "kinetic_energy": "C 62%, N 38%", "motion": "stretches C–N"}]}, "ground_state": {"method": "r²SCAN", "program": "dft", "energy_above_hull_meV_per_atom": 199, "magnetic_order": "ferromagnetic"}, "notes_on_the_results": {"notes": ["The Born charges, as means over directions and each element's atoms, are 2.62 for Eu, 0.94 for C, −1.39 for N and −0.86 for S. A line's dipole needn't follow from the mean Born charges, since their principal values run from −0.13 to 2.98 for C, from −2.55 to −0.56 for N and from −1.66 to −0.22 for S."]}, "run_times": {"this_property": ["r²SCAN finite-difference Γ-point phonons with their ground state (14 atoms, 96 k-points, spin-polarised): 7.1 min on 16 vCPUs (Intel Xeon).", "r²SCAN single point with Berry-phase polarisation, 23 runs (14 atoms, 245 k-points, spin-polarised): 13 s to 1.8 min each on 16 vCPUs (Intel Xeon), summing to 22 min.", "HSE06 single point (14 atoms, 36 k-points, spin-polarised): 36 s on 16 vCPUs (Intel Xeon).", "HSE06 DFPT permittivity and Born charges with their ground state (14 atoms, 36 k-points, further k-points of its own for the field's response, spin-polarised): 8.3 min on 32 vCPUs (Intel Xeon).", "Together these used 12 vCPU-hours."]}}